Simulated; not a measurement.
{"what": "Modifying a surface, as before an etch: added HF, on amorphous Si₂N₂O with 1.7 NH₂, 3.4 OH and 3.4 NH per nm²", "coverage": "4 HF molecules in the cell, which is 3.4 per nm²", "series": "The coverage changes, through 1, 2, 4, 6 and 8 in the cell.", "method": "Plane-wave PAW DFT in our DFT code, with a smooth cutoff centred on 570 eV, a Γ-centred 2×2 mesh, a dipole correction, and Gaussian smearing of 0.02 eV, extrapolated to zero. Slabs and gases were relaxed in r²SCAN+rVV10. RPBE, rev-vdW-DF2 and HSE06 are single points on the r²SCAN+rVV10 structures and lattice, and of those only rev-vdW-DF2 has dispersion. The cell keeps the untreated lattice, so a modified layer can be strained. Energies have no zero-point, thermal or spin–orbit terms, and none is a barrier. Each slab's energy had a search for lower electronic states, spin-polarised ones included (a lighter one in HSE06). Each gas is the lowest of a few shapes, in each functional's own lowest spin, which needn't be the measured ground state.", "starting_surface": "H₂₄N₃₈O₁₈Si₃₅, over 117.8 Å². The slab was cut from a glass that learned NEP potentials quenched from the melt, and that r²SCAN+rVV10 relaxed to zero stress. Its lower part is held, and the cut bonds there are capped with H. The learned PET-MAD-S 1.6 annealed both the glass and the slab's top, and r²SCAN+rVV10 then chose among several forms. This is one patch of 1.2 nm² of one glass, whose sites differ from each other and from other patches'. Its top has tetrahedra that share an edge, which may be unusually reactive.", "search": "Basin hopping with short anneals, on the learned potentials PET-MAD-XS and PET-MAD-S (1.6), which have no spin, tried 6,722 structures, with the added atoms on the surface, in its bonds and beneath it. From the lowest, 200 more were tried on another learned potential. The lowest structures at a neighbouring coverage (after a further search) and with other added elements were also tried here, first on a learned potential. The structure shown was missed by this coverage's own search, and found by a further search from a neighbouring coverage's lowest. The surface's own atoms could move, but none was added or lost. A structure didn't count if a molecule had come off (but for a hydride that hydrogen bonds hold), if two like added atoms had bonded, if one lay among the held atoms, or if it stood over 6 Å above the starting top. DFT calculated 28 of them and relaxed 16, with PET-MAD-S choosing the optimiser's steps. The lowest in this cell needn't be the real surface's form, nor one that it can reach.", "known_errors": "This surface's values haven't been checked against measurements. On elemental metals, r²SCAN+rVV10 overbound 14 measured adatoms by a mean 12% of their bonds (0.41 eV), and RPBE erred by 5%. Against nine measured enthalpies of reactions among main-group gases, the bare electronic energies were off by a mean 2% (0.16 eV) in r²SCAN+rVV10, 8% in RPBE, 5% in rev-vdW-DF2 and 2% in HSE06. Against four of tungsten's fluorides, which also lack spin–orbit coupling, r²SCAN+rVV10 overbound by a mean 7% (0.9 eV). Removal energies haven't been checked against measurements, and aren't etch rates. They can jump by several eV between coverages, with how well the hole heals. Of about 1,600 whose remaining atoms another calculation also reached, a fifth were over 10% lower with the rest in its lowest known form. RPBE's removal energies can be far below the others'. In one test each on Si, TiN and HfO₂, relaxing the slabs in RPBE at its own volume raised them by 1, 5 and 19% (up to 0.65 eV), which closed under a fifth of that difference. A second search, twice as hard and from another seed, ended over 0.05 eV a cell above or below the first in 3 of 78 plain overlayers, and in 33 of 76 rebuilt layers. Those 33 differed by a median 3% of the mean reaction energy (0.04 eV), and four by over 10%. On the same structures and one k-point, VASP differed from our DFT code by a mean 0.7% in both 173 reaction energies (0.01 eV) and 100 removal energies (0.03 eV). Lower structures can still have been missed. A rebuilt layer's shift of levels depends on the structure that its search ended in, which all the methods share. In 76 such layers a second search moved it by a mean 22% (0.24 eV) in r²SCAN+rVV10, and by up to 2 eV, with a change of sign. It moved 78 plain overlayers' shifts by a mean 4%, and seven of those by 0.05 to 0.5 eV.", "lowest_structure_in_r²SCAN+rVV10": "Back bonds broken in the cell: 8 (1 of them to the starting surface's bridging OH, NHₓ or F). Added atoms that lie beneath a neighbour, other than H on N, O or a halogen: 0. Atoms other than H, N, O, S and halogens that lie over 1.2 Å from the starting places that they best match: 3 Si (up to 3.3 Å; 2 lifted by over 1.5 Å, and at most 2.4). Still whole: 0 of the 4 HF. New bonds among the surface's own atoms: 2 Si–O and 1 Si–N. Formed, and still on the surface: 1 NH₃.", "reaction_energies_eV (negative is downhill)": [{"reaction": "HF(g) → HF(surface, split or whole)", "methods_on_its_sign": "they agree"}], "taking_off_an_atom": {"about": "The energy to take one atom of the surface into the gas, alone or with ligands from within 5 Å. PET-MAD-S ranked up to 12 unlike atoms that have enough within that reach, mostly with only their own and the nearest others, and DFT relaxed what the easiest of those left behind. That had no further search, so each value is an upper bound on its reaction's energy in this cell. A lone atom was taken from a modified site. Bonds and moves are net changes, since a like atom can drop into the hole. Only these products were tried.", "from_this_surface": [{"leaves_as": "NH₃(g)", "its_unpaired_electrons_in_r²SCAN+rVV10": 0, "energy_eV": {"RPBE": 0.34, "rev-vdW-DF2": 0.57, "HSE06": 0.5}, "methods_on_the_sign": "they agree", "bonds_cut": {"Si–N": 1, "O–H": 1}, "net_bonds_gained_by_the_rest": {"Si–O": 1}, "its_ligands": "It had 2 of its 3 ligands, and took 1 from other atoms.", "atoms_tried": 6, "largest_move_of_the_rest_Å": 2.36}, {"leaves_as": "H₂O(g)", "its_unpaired_electrons_in_r²SCAN+rVV10": 0, "energy_eV": {"RPBE": 0.93, "rev-vdW-DF2": 1.24, "HSE06": 1.13}, "methods_on_the_sign": "they agree", "bonds_cut": {"Si–O": 1, "N–H": 1}, "net_bonds_gained_by_the_rest": {"Si–N": 1}, "its_ligands": "It had 1 of its 2 ligands, and took 1 from other atoms.", "atoms_tried": 5, "largest_move_of_the_rest_Å": 2.45}]}, "the_modified_layer": {"about": "All in r²SCAN+rVV10, as means over each group. For the surface's own atoms, two numbers are the values before and after the modification. Bonds are judged by distance. A back bond joins two of the starting surface's atoms, other than H and terminal groups, and counts as broken once it's 25% longer or another atom has gone into it. ICOHP (more negative for a stronger covalent bond, and not a bond energy) and the bond order ICOBI come from our DFT code's own, still provisional projection, and compare only between bonds of the same elements. Bader's charges are left out where their basins are in doubt. Löwdin's depend on the projection, and show only trends. The starting surface already has atoms like the added ones, so which count as added, here and in the structure, goes only by matching their places, and differs from the net change. That also counts any contact that has only slipped across our limit for a bond, with hardly a move.", "added_atoms": [{"atoms": "4 F, bonded to 1 Si", "height_over_those_Å": 0.94, "Bader_charge_e": -0.88, "Löwdin_charge_e": -0.49, "F–Si": {"length_Å": 1.597, "ICOHP_eV": -8.65, "ICOBI": 0.64}}, {"atoms": "3 H, bonded to 1 N", "height_over_those_Å": -0.01, "Bader_charge_e": 0.42, "Löwdin_charge_e": 0.33, "H–N": {"length_Å": 1.013, "ICOHP_eV": -9.0, "ICOBI": 0.85}}, {"atoms": "1 H, bonded to 1 O", "height_over_those_Å": -0.56, "Bader_charge_e": 0.64, "Löwdin_charge_e": 0.42, "H–O": {"length_Å": 0.963, "ICOHP_eV": -9.45, "ICOBI": 0.77}}], "net_change_in_the_count_of_H_atoms, by_their_bonds_to_atoms_other_than_H": {"H on N": 5, "H on O": -1}, "lowest_and_highest_added_atom_over_the_starting_top_Å": [-5.05, 0.37], "mean_distance_to_the_nearest_like_added_atom_Å": {"H": 3.08, "F": 4.1}, "the_surface's_atoms": [{"atoms": "3 N, bonded to 1 H of the added atoms", "rise_Å": -0.12, "Bader_charge_e": [-2.38, -2.02], "change_of_Löwdin_charge_e": 0.05, "back_bonds_an_atom": {"before": 3.0, "kept": 2.0, "broken": 1.0}, "kept_back_bonds": {"to": "Si", "length_Å": [1.746, 1.703], "ICOHP_eV": [-8.17, -8.61], "ICOBI": [0.811, 0.824]}}, {"atoms": "1 lifted O, bonded to 1 H of the added atoms", "rise_Å": 1.82, "Bader_charge_e": [-1.69, -1.47], "change_of_Löwdin_charge_e": 0.06, "back_bonds_an_atom": {"before": 2.0, "kept": 0.0, "broken": 2.0, "new": {"Si": 1.0}}}, {"atoms": "3 Si, bonded to 1 F of the added atoms", "rise_Å": 0.26, "Bader_charge_e": [3.28, 3.31], "change_of_Löwdin_charge_e": 0.1, "back_bonds_an_atom": {"before": 3.3, "kept": 2.3, "broken": 1.0}, "kept_back_bonds": {"to": "N, O", "length_Å": [1.697, 1.676], "ICOHP_eV": [-8.41, -8.79], "ICOBI": [0.781, 0.814]}}, {"atoms": "1 lifted Si, bonded to 1 F of the added atoms", "rise_Å": 2.39, "Bader_charge_e": [3.25, 3.3], "change_of_Löwdin_charge_e": 0.14, "back_bonds_an_atom": {"before": 3.0, "kept": 0.0, "broken": 3.0, "new": {"N": 1.0}}}], "broken_back_bonds_in_the_cell": 8, "held_by_hydrogen_bonds_alone": {"NH₃": 1}}, "levels_eV": {"about": "The edges are the highest filled and lowest empty levels on the mesh, from the vacuum over the top face. The whole slab's are often states of its untreated back, so the upper half's take only levels with a third or more of their weight above about the starting slab's middle, and can jump by 1 eV or more as a level crosses that share. They are a thin slab's, which may be surface states, and aren't the bulk's ionisation energy or electron affinity.", "edges": {"r²SCAN+rVV10": {"before": {"whole_slab": [-5.57, -1.13], "upper_half": [-5.91, -1.12]}, "after": {"whole_slab": [-5.36, -0.95], "upper_half": [-5.67, -0.73]}}, "HSE06": {"before": {"whole_slab": [-6.23, -1.02], "upper_half": [-6.58, -1.02]}, "after": {"whole_slab": [-6.03, -0.78], "upper_half": [-6.37, -0.77]}}}, "rise_of_the_vacuum_level_over_the_held_atoms'_potential": {"rev-vdW-DF2": -0.21, "HSE06": -0.19}}, "other_structures": {"others_that_r²SCAN+rVV10_relaxed_to_within_0.01_to_0.2_eV_a_cell": 2, "some_with_other_sites_or_bonds (which needn't be the next lowest)": [{"r²SCAN+rVV10_energy_above_this_one_eV_a_cell": 0.42, "added_atoms": "4 F bonded to 1 Si; 4 H bonded to 1 N. Broken bonds of the surface's own: 7. New ones: 2."}, {"r²SCAN+rVV10_energy_above_this_one_eV_a_cell": 1.02, "added_atoms": "4 F bonded to 1 Si; 4 H bonded to 1 N. Broken bonds of the surface's own: 4."}, {"r²SCAN+rVV10_energy_above_this_one_eV_a_cell": 3.27, "added_atoms": "4 H bonded to 1 N; 3 F bonded to 1 Si; 1 F held by hydrogen bonds alone. Broken bonds of the surface's own: 0."}]}, "structure": {"about": "Relaxed in r²SCAN+rVV10, in Cartesian Å, and without its 36 deepest atoms.", "cell": [[10.922, 0.0, 0.0], [0.068, 10.791, 0.0], [0.0, 0.0, 31.0]], "added": ["F 5.83 6.99 14.10", "F 10.78 0.24 12.89", "F 2.42 4.16 12.56", "H 9.69 2.97 11.53", "F 10.51 2.50 9.91", "H 5.53 6.26 9.87", "H 9.26 4.55 9.42", "H 1.07 4.74 8.68"], "others": ["H 6.84 4.25 15.12", "H 5.19 4.18 15.07", "N 6.02 4.29 14.52", "H 7.81 9.91 14.49", "H 6.05 2.69 13.68", "N 7.91 10.30 13.56", "H 7.22 0.32 13.48", "H 8.86 10.64 13.46", "Si 6.03 5.58 13.37", "O 6.06 1.88 13.11", "H 2.34 7.07 12.87", "N 7.51 5.62 12.56", "O 4.67 5.38 12.50", "H 2.94 10.71 12.49", "H 7.60 9.21 12.48", "H 7.82 6.58 12.42", "O 9.19 3.57 12.09", "O 0.85 8.84 11.98", "N 2.41 6.75 11.90", "O 7.45 8.41 11.84", "Si 3.24 5.27 11.79", "N 2.30 0.31 11.76", "Si 0.79 10.44 11.70", "H 4.27 7.91 11.63", "Si 5.92 2.20 11.52", "Si 8.02 4.46 11.40", "O 6.69 3.56 11.10", "N 4.74 8.59 11.04", "N 4.32 2.35 10.99", "Si 1.47 7.77 10.89", "O 6.52 0.92 10.73", "Si 6.38 8.33 10.66", "H 10.67 6.20 10.57", "Si 3.21 1.08 10.54", "O 10.96 10.78 10.33", "O 3.38 4.85 10.21", "N 0.26 6.90 10.04", "N 6.40 6.75 9.99", "N 8.58 5.12 9.90", "Si 3.65 3.30 9.73", "N 2.33 8.65 9.70", "N 2.28 2.25 9.66", "Si 3.97 9.09 9.60", "N 4.15 0.01 9.56", "Si 5.86 0.26 9.38", "N 6.56 9.46 9.33", "Si 7.75 6.38 9.08", "N 8.67 7.86 9.07", "Si 0.82 2.40 8.86", "Si 10.51 10.62 8.76", "Si 10.30 7.59 8.75", "N 8.84 10.71 8.59", "O 4.47 3.22 8.35", "Si 7.94 9.21 8.34", "N 0.07 9.04 8.23", "O 4.39 8.34 8.15", "N 0.78 3.94 8.12", "Si 1.74 8.72 8.08", "N 6.31 1.16 7.96", "N 0.45 1.03 7.89", "O 4.77 5.85 7.49", "O 10.28 6.57 7.45", "N 7.51 6.28 7.37", "N 2.08 7.20 7.37", "Si 5.54 2.57 7.30", "Si 7.81 0.54 7.29", "O 2.37 9.97 7.26", "Si 3.82 7.16 7.19", "N 6.66 3.82 6.96", "Si 6.15 5.46 6.71", "N 7.69 9.67 6.62", "Si 1.46 0.43 6.61", "Si 0.16 4.26 6.59", "Si 9.00 6.09 6.55", "N 9.36 4.45 6.44", "N 8.50 1.68 6.30", "Si 8.11 3.36 6.13", "O 2.59 1.44 6.07", "O 4.87 2.33 5.83"]}, "run_times": ["r²SCAN+rVV10 relaxation of the starting surface in our DFT code, with other functionals' single points (115 atoms): 986 s on 16 vCPUs (Intel Xeon).", "r²SCAN+rVV10 relaxations of a gas in our DFT code, with other functionals' single points, 3 runs (2 to 4 atoms): 56 to 1,851 s each on 8 vCPUs (AMD EPYC).", "r²SCAN+rVV10 relaxations with the treatment undone, in our DFT code (115 atoms): 775 s on 16 vCPUs (Intel Xeon 6975P-C).", "HSE06 single points in our DFT code, from r²SCAN+rVV10's states, 2 runs (115 to 123 atoms): 30 to 64 s each on one H100.", "basin hopping on the learned potentials PET-MAD-XS and PET-MAD-S (1.6), 5 runs (123 atoms): 2,096 to 4,251 s each on 16 vCPUs (AMD EPYC).", "random changes to structures, with no calculation: 11 s on 4 vCPUs (AMD EPYC).", "relaxations with a learned potential, and not DFT, 3 runs (123 atoms): 2 to 38 s each on one shared H100.", "r²SCAN+rVV10 relaxations of a coverage's candidates in our DFT code, with other functionals' single points, 3 runs (123 atoms): 471 to 1,274 s each on 16 vCPUs (AMD EPYC, AMD EPYC 9755).", "r²SCAN+rVV10 relaxations of the surfaces that products leave behind, in our DFT code, with other functionals' single points (120 atoms): 1,416 s on 16 vCPUs (Intel Xeon 6975P-C)."]}